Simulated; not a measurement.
{"formula": "Ag3Au6Zn", "space_group": "P2_1/m", "property": "plasma frequency and Fermi velocity", "method": {"name": "r²SCAN", "program": "The DFT code and BoltzTraP2 26.3.1", "known_error": "In our tests on 28 metals, its plasma frequencies missed the measured ones by 13% in the median and were mostly too high, most of all in the magnets Fe and FeSn, at 1.7 and 2.6 times the measured."}, "notes": ["The sums over the Fermi surface are at 300 K, without spin–orbit coupling. The plasma frequency is Drude's, unscreened. All electrons are taken to have one mean free path λ, which isn't calculated. Correlations that make electrons heavier are left out."], "caution": "Some of these results are doubtful; see the notes after them.", "values": {"plasma_frequency_eV": 7.17, "rms_fermi_velocity_1e5_m_per_s": 11.3, "resistivity_times_mean_free_path_1e-16_ohm_m2": 11.2, "lowest_plasma_frequency_eV": 6.74, "highest_plasma_frequency_eV": 7.47, "resistivity_times_mean_free_path_along_best_axis_1e-16_ohm_m2": 10.2, "resistivity_times_mean_free_path_along_worst_axis_1e-16_ohm_m2": 12.8}, "structure": {"cell": {"a": 9.161, "b": 4.104, "c": 9.1, "beta": 90.99}, "sites": [["Ag", "2e", 0.0113, 0.25, 0.2508], ["Ag", "2e", 0.4018, 0.25, 0.0518], ["Ag", "2e", 0.7921, 0.25, 0.8469], ["Au", "2e", 0.0986, 0.25, 0.9507], ["Au", "2e", 0.1923, 0.25, 0.6526], ["Au", "2e", 0.3199, 0.25, 0.3667], ["Au", "2e", 0.4936, 0.25, 0.7344], ["Au", "2e", 0.7004, 0.25, 0.1505], ["Au", "2e", 0.8927, 0.25, 0.5492], ["Zn", "2e", 0.6121, 0.25, 0.4427]], "relaxed_in": "r²SCAN", "starting_structure": "a calculated one from the Alexandria database"}, "ground_state": {"method": "r²SCAN", "program": "dft", "energy_above_hull_meV_per_atom": 7, "magnetic_order": "none"}, "notes_on_the_results": {"notes": ["The plasma frequency is 7.47 eV along b, 7.29 at 22° from a and 6.74 at 22° from the normal to the ab plane, with a root mean square of 7.17. On their own k-mesh, these sums have 0.27 states per eV and atom at the Fermi level.", "The resistivity times λ is 10.2 × 10⁻¹⁶ Ω m² along b, 10.8 at 20° from [10−1] and 12.8 at 20° from [101], with a harmonic mean of 11.2.", "A check of the slopes at some points suggests that the interpolation makes the plasma frequency about 4% too low."]}, "run_times": {"this_property": ["r²SCAN single point with band energies, 38 runs (20 atoms, 126 k-points): from 30 s (bands at 65 k-points) to 2.6 min (bands at 320 k-points) on 16 vCPUs, summing to 47 min.", "BoltzTraP2, band interpolation and Boltzmann transport, 4 runs (20 atoms, 8 bands): from 7 s (65 irreducible k-points) to 15 s (1,174 irreducible k-points) on 4 vCPUs (AMD EPYC), summing to 43 s.", "BoltzTraP2, band interpolation and Boltzmann transport, 2 runs (20 atoms, 8 bands): 38 s (3,334 irreducible k-points) and 4.5 min (9,473 irreducible k-points) on 32 vCPUs.", "Together these used 15 vCPU-hours."]}}